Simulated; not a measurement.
{"defect": "a vacancy of O", "place": "1.7 Å into the amorphous HfO₂ from interface 2, amorphous In₂O₃ over amorphous HfO₂", "stack": "amorphous HfO₂ on amorphous In₂O₃", "series": ["the O vacancy in a stack of amorphous HfO₂ on amorphous In₂O₃, by its depth at interface 2, amorphous In₂O₃ over amorphous HfO₂"], "model": "The clean cell has 250 atoms and is 11.0 × 11.0 Å in the plane. It repeats 14 Å of amorphous In₂O₃ and 12 Å of amorphous HfO₂, with no vacuum. The periodic stack has 14 Å of amorphous In₂O₃ and 12 Å of amorphous HfO₂, with two abrupt interfaces and no hydrogen. Both glasses were melted and quenched together, with walls to keep their cations from mixing, on the learned potential NEP89, and then annealed on the learned potential PET-MAD, while a restraint kept the layers from polarising along the normal. This one was chosen from 8 that r²SCAN relaxed, by their energies, gaps, built-in fields and odd coordinations. r²SCAN aged it by keeping whichever of 420 local disturbances lowered it without ordering the glass further, and relaxed its atoms and its period at a fixed area. It is one model of many possible local structures.", "method": "Plane-wave PAW DFT in our DFT code, with waves that fade out about a cutoff of 510 eV and end at 561, the one k-point (¼, ¼, ¼) and 0.01 eV of Gaussian smearing. The meta-GGA r²SCAN and the screened hybrid HSE06 each relaxed all the atoms, at a fixed lattice. The learned potential PET-MAD, which knows no charge, relaxed 40 starts near this site and proposed 6 forms. Rough neutral single points, and then the relaxed states' orbitals, suggested which charges could be stable with the Fermi level between about -0.2 and 3.6 eV on HSE06's scale below. No charge past ±4 was tried, nor past ±2 in a cell that differs from the clean one only by an O atom or an added H. r²SCAN relaxed the likeliest forms, and some that were built by rule, with the charge +2, +1 or 0. In each charge that it held, it also relaxed any new form among the lowest two that another learned potential found from those forms and 32 or more distortions. That search had two rounds, whose starts and forms are counted together, repeats included. The second had more and other distortions, and handed up to twice as many forms to r²SCAN. HSE06 relaxed the lowest of them and further starts, with the charge +2 or 0. Each charge's lowest state was then solved again, in every functional, with a free spin and a search for lower electronic states. A charge counts only if it stays at the defect. Its periodic images are removed by this study's own solution of Komsa and Pasquarello's model, with a Gaussian charge and a fitted dipole between layers of calculated permittivity, lined up at the far atoms. As a check, HSE06 relaxed each state again in a cell of twice the area, without that search. A layer's band edges are calculated apart, in the same functional on a k-mesh, and lined up by the potential at its inner atoms. They are the bulk material's, and lack a thin layer's confinement, though a monolayer's are those of the lone sheet. A crystal's have r²SCAN's shift from spin–orbit coupling, which nothing else has, and a glass's lie in the tails of its bands. No energy has vibrations or temperature.", "known_errors": "Against 10 measured levels of dangling bonds at Si and SiC under SiO₂, HSE06 was 0.58 eV off on average (28% of the gap). That failed our check, as it did no better between like cases than predicting no change. On Si its +1/0 levels were on average 0.31 eV too low (28%), and its 0/−1 levels 0.13 eV too high (12%). On SiC those of a C adatom over a second-layer C, which may not be the measured centre, were 2.01 eV too high (62%). Against 46 measured levels of main-group defects in bulk crystals, placed in the middle of such stacks' channels, HSE06 gave a value for 43, and was 0.13 eV off on average (7% of the gap). That missed our marks, but beat predicting no change between like cases. Against 24 measured levels of transition metals placed likewise, HSE06 was 0.18 eV off on average (13% of the gap). That passed our check. Against 9 measured levels in insulators, which are less surely assigned, HSE06 gave a value for 7, and was 0.54 eV off on average (8% of the insulator's calculated gap), mostly too low. That missed our marks, but beat predicting no change between like cases. Against 36 measured valence offsets at insulators, HSE06 was 0.73 eV off on average (36% of their size), mostly too low. That missed our marks, but beat predicting no change between like cases. HSE06's isotropic hyperfine couplings were a median of 22% from 9 measured ones. That missed our marks, but beat predicting no change between like cases. A 4×4 k-mesh moved r²SCAN's formation energies of seven defects by up to 0.03 eV (about 1%) in a stack on Si that is 12 Å wide, and a Si vacancy's by 0.18 eV (about 5%) in one of 11 Å. The search for forms had one round unless the method says two, and it can miss a lower one, above all in a glass. After one round, a harder search put some charge over 0.1 eV lower in r²SCAN in 18 of 70 random defects, by 0.55 eV on average (19% of those formation energies) and up to 1.3. After two, a third round did so in 8 of 50 others, by 0.47 eV on average (23% of those formation energies) and up to 1.0. A state with fewer than two unpaired electrons had our DFT code's light search for lower electronic states, and its standard one lowered none of 180 such states. In 139 defects, VASP's r²SCAN levels on the same structures differed by 0.02 eV on average (0.8% of the first layer's HSE06 gap).", "notes": ["In r²SCAN charge +2 lies 0.14 eV lower, by its relaxation alone, once the defect has moved to a site nearby, which isn't counted here.", "No vacancy was annealed. An ionic glass can close up around an ionised one, so charge +2 may reach lower forms, which would raise its levels. In two bulk cells of amorphous IGZO, anneals gained 0.5 to 0.9 eV, though much of that may have been the glass's own ageing.", "None of the other charges that were tried gave HSE06 a deep level in that range. This cell can't show a shallow level.", "The defect may have further levels in its own layer's wider gap, since a charge whose orbital lies in the bands of amorphous In₂O₃ can't be kept on it here."], "conventions": "Edges, levels and orbitals count from each functional's own valence edge of amorphous In₂O₃, where that layer comes nearest to the defect. A formation energy has the Fermi level there, and exchanges atoms with O₂ molecules. Atoms keep their numbers in the clean stack. The near atoms' places count from the defect's centre, with z across the layers. Each is at its periodic image nearest that, so a bond may cross the cell's edge. An IAO charge is an atom's charge in our DFT code's intrinsic atomic orbitals.", "the_site_in_the_clean_stack_in_HSE06": {"atoms": [{"atom": "O81", "bonds_angstrom": ["Hf 2.047", "Hf 2.145", "Hf 2.267", "In 2.479"], "bond_angles_degrees": [92.2, 94.3, 103.2, 103.5, 126.0, 132.2], "iao_charge": -0.77}], "distances_between_its_neighbours_angstrom": [3.17, 3.29, 3.34, 3.46, 4.04, 4.34]}, "band_edges_eV": {"HSE06": {"amorphous In₂O₃": {"valence": 0.0, "conduction": 2.04}, "amorphous HfO₂": {"valence": -0.01, "conduction": 5.54}}, "HISS": {"amorphous In₂O₃": {"valence": 0.0, "conduction": 2.96}, "amorphous HfO₂": {"valence": -0.03, "conduction": 6.32}}, "TASK": {"amorphous In₂O₃": {"valence": 0.0, "conduction": 2.02}, "amorphous HfO₂": {"valence": -0.01, "conduction": 5.31}}, "r²SCAN": {"amorphous In₂O₃": {"valence": 0.0, "conduction": 1.12}, "amorphous HfO₂": {"valence": 0.03, "conduction": 4.47}}}, "lowest held charges as the Fermi level rises through the gap of amorphous In₂O₃": {"HSE06": ["+2"], "HISS": ["+2"], "TASK": ["+2"], "r²SCAN": ["+2"]}, "charge_states": [{"charge": "+2", "formation_energy_eV": {"HSE06": -2.56, "HISS": -3.48, "r²SCAN": -0.7}, "in_HSE06": {"net_spin_moment_mu_B": 0, "atoms": [{"atom": "Hf160", "bonds_angstrom": {"O246": 1.917, "O196": 2.028, "O249": 2.074, "O214": 2.142, "O198": 2.156, "O199": 2.233}, "iao_charge": 1.51, "iao_charge_in_the_clean_stack": 1.54}, {"atom": "Hf170", "bonds_angstrom": {"O246": 2.005, "O242": 2.039, "O234": 2.095, "O236": 2.111, "O227": 2.124, "O205": 2.19}, "iao_charge": 1.56, "iao_charge_in_the_clean_stack": 1.56}, {"atom": "Hf148", "bonds_angstrom": {"O179": 2.014, "O103": 2.032, "O214": 2.053, "O227": 2.098, "O105": 2.107, "O199": 2.173}, "iao_charge": 1.49, "iao_charge_in_the_clean_stack": 1.5}, {"atom": "In42", "bonds_angstrom": {"O234": 2.096, "O92": 2.117, "O248": 2.13, "O189": 2.25, "O209": 2.266, "O94": 2.274}, "iao_charge": 1.21, "iao_charge_in_the_clean_stack": 1.22}, {"atom": "Hf143", "bonds_angstrom": {"O222": 2.074, "O124": 2.108, "O108": 2.133, "O244": 2.14, "O186": 2.178, "O76": 2.275, "O249": 2.279}, "iao_charge": 1.59, "iao_charge_in_the_clean_stack": 1.55}, {"atom": "O246", "bonds_angstrom": {"Hf160": 1.917, "Hf170": 2.005}, "bond_angles_degrees": [135.4], "iao_charge": -0.74, "iao_charge_in_the_clean_stack": -0.8}, {"atom": "Hf167", "bonds_angstrom": {"O234": 2.087, "O244": 2.115, "O100": 2.115, "O228": 2.182, "O205": 2.193, "O108": 2.226, "O241": 2.234}, "iao_charge": 1.59, "iao_charge_in_the_clean_stack": 1.56}], "distances_across_the_defect_angstrom": {"Hf160–Hf148": 3.35, "Hf170–In42": 3.59, "Hf160–Hf170": 3.63, "Hf170–Hf148": 3.87, "Hf160–In42": 4.56, "Hf148–In42": 4.98}, "new_bonds_angstrom": {"In42–O209": 2.27}, "broken_bonds_angstrom": {"Hf143–O246": 2.94, "Hf167–O246": 3.03}, "largest_move_of_a_host_atom_angstrom": {"within 5 Å": 0.8, "beyond": 0.21}, "included_correction_for_periodic_images_eV": 0.15, "near_atoms_angstrom": {"O246": [-1.15, 0.83, -1.17], "O227": [1.88, 0.92, -0.45], "Hf170": [0.16, 2.16, -0.44], "Hf160": [-1.09, -1.02, -1.66], "O199": [0.42, -2.3, -0.64], "O234": [-1.25, 1.94, 1.09], "Hf148": [2.19, -1.08, -0.99], "O214": [0.85, -0.66, -2.49], "In42": [-0.85, 0.55, 2.61], "O189": [1.23, 1.31, 2.22], "O179": [2.49, -1.37, 0.98], "O94": [0.19, -1.47, 2.68], "O196": [-2.59, -1.76, -0.51], "O248": [-2.53, -0.69, 2.16], "In40": [1.05, -2.95, 1.41], "Hf138": [2.92, 0.35, 2.02], "O236": [0.31, 2.9, -2.41], "O242": [1.01, 3.78, 0.45], "O249": [-2.23, -0.43, -3.3], "O244": [-3.86, 0.92, -0.58], "O205": [-1.37, 3.72, -0.61], "Hf167": [-3.05, 2.66, 0.32], "O198": [-1.38, -2.93, -2.62], "O103": [4.08, -0.45, -1.39], "O105": [2.99, -2.52, -2.31], "O92": [-1.0, 2.22, 3.9], "O124": [-1.98, 2.06, -3.69], "Hf143": [-3.65, 1.24, -2.68], "O209": [-1.47, -0.3, 4.61], "O100": [-4.01, 1.99, 2.08], "O108": [-3.46, 3.18, -1.81], "O241": [-2.59, 4.28, 1.79], "O222": [-5.02, -0.19, -3.3], "O76": [5.31, 2.18, -2.35], "O228": [-4.96, 3.72, 0.32], "O186": [-4.51, 1.98, -4.54]}}, "change of HSE06's formation energy in a cell of twice the area, eV": 0.02}], "to_add_to_HSE06's_formation_energies_eV": {"with O from amorphous HfO₂ that is in equilibrium with the element Hf": -5.2}, "charges_tried_and_not_held": {"HSE06": {"0": "an electron lay in the stack's own empty states, wholly or in part"}, "r²SCAN": {"+1": "an electron lay in the stack's own empty states, wholly or in part", "0": "an electron lay in the stack's own empty states, wholly or in part"}}, "agreement_of_the_functionals": {"formation_energies_of_one_sign": "1 of 1"}, "run_times": ["r²SCAN relaxation in our DFT code, 6 runs (249 to 250 atoms): 114 to 552 s each on 16 vCPUs (AMD EPYC, AMD EPYC 9755, Intel Xeon 6975P-C).", "search of the defect's forms with the learned potential PET-MAD, 2 runs (249 atoms): 190 to 233 s each on 16 vCPUs (Intel Xeon).", "r²SCAN single point with a search for lower states in our DFT code, 2 runs (249 to 250 atoms): 163 to 437 s each on 32 vCPUs (AMD EPYC, AMD EPYC 9755).", "r²SCAN rough single points on the proposed forms in our DFT code (249 atoms): 182 s on 16 vCPUs (Intel Xeon).", "relaxations with a learned potential, and not DFT, 2 runs (249 atoms): 6 to 18 s each on one shared H100.", "r²SCAN relaxation in our DFT code, 4 runs (249 to 250 atoms): 18 to 22 s each on one H100.", "HSE06 relaxation in our DFT code (250 atoms): 29 s on one H200.", "HSE06 single point with a search for lower states in our DFT code (250 atoms): 55 s on one H200.", "HSE06 relaxation in our DFT code, 3 runs (249 to 499 atoms): 30 to 66 s each on one H100.", "HSE06 single point with a search for lower states in our DFT code (249 atoms): 64 s on one H100.", "HISS single point with a search for lower states in our DFT code (249 atoms): 77 s on one H100.", "HISS single point with a search for lower states in our DFT code (250 atoms): 83 s on one H200.", "TASK single point with a search for lower states in our DFT code (249 atoms): 21 s on one H100.", "TASK single point with a search for lower states in our DFT code (250 atoms): 154 s on 32 vCPUs (AMD EPYC).", "HSE06 relaxation in our DFT code (500 atoms): 877 s on 60 vCPUs (Intel Xeon)."]}